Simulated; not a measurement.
{"formula": "BaNbO3", "space_group": "Pm-3m", "property": "vacancy", "of": {"defect": "Ba vacancy", "charge": 0}, "method": {"name": "r²SCAN supercell, relaxed in a fixed cell", "program": "dft", "known_error": "In 25 pure metals the vacancy's energy was 0.3 eV from the measured one on average and up to 1.1 eV off; no alloy or metallic compound was checked, and of magnetic compounds only two oxides, whose O vacancies were 0.3 and 0.9 eV too high."}, "notes": ["It is in a supercell of 60 atoms that repeats every 10.0 Å.", "In the compound the chemical potential of Ba is at most its element's, and wherever it is lower, the vacancy costs less by as much."], "structure": {"cell": {"a": 4.1}, "sites": [["Ba", "1a", 0, 0, 0], ["Nb", "1b", 0.5, 0.5, 0.5], ["O", "3c", 0, 0.5, 0.5]], "relaxed_in": "r²SCAN", "starting_structure": "a calculated one from the Materials Project"}, "values": {"formation_energy_with_its_atom_put_in_its_element_eV": 2.84, "the_same_with_no_atom_moved_eV": 3.43, "element_as": "bcc Ba (space group Im-3m)", "change_of_net_moment_muB": 0.0}, "ground_state": {"method": "r²SCAN", "program": "dft", "energy_above_hull_meV_per_atom": 0, "magnetic_order": "none"}, "notes_on_the_results": {"notes": ["Relaxing moves the nearest atoms: 12 O by 0.05 Å outwards on average.", "A learned potential (PET-OMat) gave DFT its first guess, and found no other low minimum by pushing the atoms around this vacancy."]}, "run_times": {"this_property": ["The learned potential PET-OMat, relaxations of a supercell with a vacancy (59 atoms, 1 defect position): 36 s on 16 vCPUs (AMD EPYC).", "r²SCAN relaxation in a fixed cell, 2 runs (3×3×3 k-mesh, 4 steps): 54 s (59 atoms) and 1.7 min (60 atoms) on 16 vCPUs (AMD EPYC).", "r²SCAN single point, 4 runs (59 atoms): from 26 s (3×3×3 k-mesh) to 3.0 min (192 k-points) on 16 vCPUs, summing to 6.7 min.", "r²SCAN single point, 2 runs (5 atoms): 4 s (324 k-points) and 19 s (2,304 k-points) on 4 vCPUs (AMD EPYC).", "Together these used 2.6 vCPU-hours.", "Its runs, timed or not, include those on the perfect crystal, but not any shared ones behind its element's energy."]}}